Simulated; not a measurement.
{"material": "HgI₂ on GaS", "family": "stacked monolayers of unlike semiconductors", "design": {"first": "GaS", "second": "HgI2"}, "what": "The band offsets of one monolayer on another. The barrier for an electron is the second sheet's conduction edge less the first's, and for a hole the first's valence edge less the second's. Where a sheet's two faces are of different elements, the one named last faces the other sheet. A polar sheet's free structure may be given either way up. No sheet's stability was tested. Structures are Cartesian, in Å.", "method": "The programs are VASP 6.6.1 (our patched build r9) and our DFT code, both without spin polarisation. Each free sheet is relaxed in r²SCAN+rVV10 in VASP, within its structure type, after a rough relaxation in PBEsol. Its band edges against the vacuum are from HSE06 in VASP, plus a shift by spin–orbit coupling. Its r²SCAN edges, which are given for comparison, are also VASP's, without the coupling. For GaS, the spin–orbit shift is from r²SCAN in VASP. For HgI₂, the spin–orbit shift is from r²SCAN in VASP. A slightly strained common cell gives the spacing, the binding and the dipole that joining makes, which is added to the offsets. The stack is relaxed in r²SCAN+rVV10 in VASP, with no dipole correction. Its binding and dipole are from single points in r²SCAN+rVV10 in our DFT code, with a dipole correction and without spin–orbit coupling. The common cell stands for a twisted or incommensurate stack, on which the spacing and binding depend. The sheets' mixing of states and screening of each other are left out, as are excitons, and an alloy is one ordered cell. The check against measurements used only VASP, with spin–orbit shifts from r²SCAN, so the steps in our DFT code are untested against measurement.", "check_against_measurements": {"summary": "No barrier for electrons was scored against a measurement in this family. Five between dichalcogenides of Mo, W or Pt were missed by 0.07 eV on average (Baranowski 2017, Li 2021, Catanzaro 2023, Zhao 2024, Zhang 2025). The one that was found for another sheet, from MoS₂ into BN, is converted from two measurements for holes that disagree (Xing 2020, Huberich 2026), and the calculation is 1.3 eV under their mean. The barrier for holes failed its check, mostly through doubtful measurements that it missed by up to 2.8 eV, as from WSe₂ into SnS₂ (Zribi 2019). It was 0.4 to 0.5 eV too small into BN from three dichalcogenides (Ulstrup 2019, Sushko 2020, Magorrian 2022), and 0.4 too large from MoSe₂ into PbI₂ (Xiao 2020). From WS₂ into GaS it is 0.97 eV, against 0.58 for stoichiometric GaS and 0.92 for a sulphur-poor film (Lu 2021). The least change below is a guess from those misses. No binding energy was checked.", "properties": {"barrier for electrons": {"bar": "unchecked", "least_change_taken_as_resolved": "0.6 eV"}}, "failed": {"barrier for holes": "an error in a change of 1.12 eV, against a bar of 0.35 and 1.07 for predicting no change, mostly through three doubtful measurements among nine"}}, "caution": "Some of these results are doubtful; see the notes after them.", "first": {"name": "GaS", "formula": "GaS", "structure_type": "like GaSe, with pairs of bonded cations", "edges_against_the_facing_vacuum_eV": {"r2SCAN": {"valence": -6.477, "conduction": -3.628}, "HSE06": {"valence": -6.811, "conduction": -3.51}, "HSE06_with_spin_orbit_shift": {"valence": -6.807, "conduction": -3.509}}, "edges_in_this_cell's_zone": ["0.34 Å⁻¹ from Γ", "M"], "gap_eV": 3.297, "least_direct_gap_eV": 3.82, "vacuum_rise_from_far_to_facing_side_eV": 0.0, "before_relaxing": {"symbols": ["S", "Ga", "Ga", "S"], "cell": [[3.4958, 0.0, 0.0], [-1.7479, 3.027452, 0.0], [0.0, 0.0, 18.517846]], "positions": [[0.0, 2.018301, 7.0], [0.0, 0.0, 8.038923], [0.0, 0.0, 10.478923], [0.0, 2.018301, 11.517846]]}, "relaxed": {"symbols": ["S", "Ga", "Ga", "S"], "cell": [[3.574396, 0.0, 0.0], [-1.787198, 3.095518, 0.0], [0.0, 0.0, 18.595889]], "positions": [[-0.0, 2.063679, 7.0], [-0.0, 0.0, 8.078039], [-0.0, 0.0, 10.51785], [-0.0, 2.063679, 11.595889]]}}, "second": {"name": "HgI2", "formula": "HgI2", "structure_type": "tetrahedra that share corners, as in red HgI₂", "edges_against_the_facing_vacuum_eV": {"r2SCAN": {"valence": -6.409, "conduction": -4.161}, "HSE06": {"valence": -6.797, "conduction": -3.962}, "HSE06_with_spin_orbit_shift": {"valence": -6.471, "conduction": -3.911}}, "edges_in_this_cell's_zone": ["0.04 Å⁻¹ from Γ", "0.04 Å⁻¹ from Γ"], "gap_eV": 2.56, "least_direct_gap_eV": 2.56, "vacuum_rise_from_far_to_facing_side_eV": -0.0, "before_relaxing": {"symbols": ["Hg", "I", "I"], "cell": [[4.357, 0.0, 0.0], [0.0, 4.357, 0.0], [0.0, 0.0, 17.43608]], "positions": [[0.0, 0.0, 8.71804], [2.1785, 0.0, 7.0], [0.0, 2.1785, 10.43608]]}, "relaxed": {"symbols": ["Hg", "I", "I"], "cell": [[4.359202, 0.0, 0.0], [0.0, 4.359202, 0.0], [0.0, 0.0, 17.593845]], "positions": [[0.0, 0.0, 8.796923], [2.179601, 0.0, 7.0], [0.0, 2.179601, 10.593845]]}}, "alignment": "type I, with both carriers lowest in HgI₂", "barriers_from_first_into_second_eV": {"electron": -0.368, "hole": -0.369}, "stack": {"principal_strains": [[0.0183, -0.0125], [0.013, -0.0174]], "spacing_A": 3.582, "rigid_binding_meV_per_A2": 9.28, "rise_of_second_sheet_by_the_dipole_eV": 0.034, "before_relaxing": {"symbols": ["S", "Ga", "Ga", "S", "S", "Ga", "Ga", "S", "S", "Ga", "Ga", "S", "S", "Ga", "Ga", "S", "S", "Ga", "Ga", "S", "S", "Ga", "Ga", "S", "S", "Ga", "Ga", "S", "S", "Ga", "Ga", "S", "S", "Ga", "Ga", "S", "S", "Ga", "Ga", "S", "S", "Ga", "Ga", "S", "S", "Ga", "Ga", "S", "S", "Ga", "Ga", "S", "S", "Ga", "Ga", "S", "S", "Ga", "Ga", "S", "S", "Ga", "Ga", "S", "S", "Ga", "Ga", "S", "Hg", "I", "I", "Hg", "I", "I", "Hg", "I", "I", "Hg", "I", "I", "Hg", "I", "I", "Hg", "I", "I", "Hg", "I", "I", "Hg", "I", "I", "Hg", "I", "I", "Hg", "I", "I"], "cell": [[9.603316, 0.0, 0.0], [-0.332601, 19.69641, 0.0], [0.0, 0.0, 25.726734]], "positions": [[5.764746, 15.448165, 7.0], [6.48534, 17.379186, 8.078039], [6.48534, 17.379186, 10.51785], [5.764746, 15.448165, 11.595889], [6.388342, 11.972328, 7.0], [7.108935, 13.903348, 8.078039], [7.108935, 13.903348, 10.51785], [6.388342, 11.972328, 11.595889], [7.011937, 8.49649, 7.0], [7.73253, 10.427511, 8.078039], [7.73253, 10.427511, 10.51785], [7.011937, 8.49649, 11.595889], [7.635532, 5.020653, 7.0], [8.356126, 6.951674, 8.078039], [8.356126, 6.951674, 10.51785], [7.635532, 5.020653, 11.595889], [8.259127, 1.544816, 7.0], [8.979721, 3.475837, 8.078039], [8.979721, 3.475837, 10.51785], [8.259127, 1.544816, 11.595889], [2.355776, 16.606777, 7.0], [3.07637, 18.537798, 8.078039], [3.07637, 18.537798, 10.51785], [2.355776, 16.606777, 11.595889], [2.979371, 13.13094, 7.0], [3.699965, 15.061961, 8.078039], [3.699965, 15.061961, 10.51785], [2.979371, 13.13094, 11.595889], [3.602967, 9.655103, 7.0], [4.32356, 11.586124, 8.078039], [4.32356, 11.586124, 10.51785], [3.602967, 9.655103, 11.595889], [4.226562, 6.179266, 7.0], [4.947155, 8.110287, 8.078039], [4.947155, 8.110287, 10.51785], [4.226562, 6.179266, 11.595889], [4.850157, 2.703429, 7.0], [5.57075, 4.634449, 8.078039], [5.57075, 4.634449, 10.51785], [4.850157, 2.703429, 11.595889], [5.141151, 18.924002, 7.0], [6.194346, 1.158612, 8.078039], [6.194346, 1.158612, 10.51785], [5.141151, 18.924002, 11.595889], [9.173717, 14.289552, 7.0], [0.290994, 16.220573, 8.078039], [0.290994, 16.220573, 10.51785], [9.173717, 14.289552, 11.595889], [0.193996, 10.813715, 7.0], [0.91459, 12.744736, 8.078039], [0.91459, 12.744736, 10.51785], [0.193996, 10.813715, 11.595889], [0.817591, 7.337878, 7.0], [1.538185, 9.268899, 8.078039], [1.538185, 9.268899, 10.51785], [0.817591, 7.337878, 11.595889], [1.441187, 3.862041, 7.0], [2.16178, 5.793062, 8.078039], [2.16178, 5.793062, 10.51785], [1.441187, 3.862041, 11.595889], [2.064782, 0.386204, 7.0], [2.785375, 2.317225, 8.078039], [2.785375, 2.317225, 10.51785], [2.064782, 0.386204, 11.595889], [8.550122, 17.765389, 7.0], [0.0, 0.0, 8.078039], [0.0, 0.0, 10.51785], [8.550122, 17.765389, 11.595889], [3.851986, 17.896769, 16.929811], [2.924914, 15.927128, 18.726734], [5.789279, 16.911949, 15.132889], [7.726572, 15.927128, 16.929811], [6.799501, 13.957487, 18.726734], [0.060549, 14.942308, 15.132889], [1.997843, 13.957487, 16.929811], [1.070771, 11.987846, 18.726734], [3.935136, 12.972667, 15.132889], [5.872429, 11.987846, 16.929811], [4.945358, 10.018205, 18.726734], [7.809722, 11.003026, 15.132889], [0.1437, 10.018205, 16.929811], [8.819944, 8.048564, 18.726734], [2.080993, 9.033385, 15.132889], [4.018286, 8.048564, 16.929811], [3.091215, 6.078923, 18.726734], [5.955579, 7.063744, 15.132889], [7.892873, 6.078923, 16.929811], [6.965801, 4.109282, 18.726734], [0.22685, 5.094103, 15.132889], [2.164143, 4.109282, 16.929811], [1.237072, 2.139641, 18.726734], [4.101436, 3.124462, 15.132889], [6.03873, 2.139641, 16.929811], [5.111658, 0.17, 18.726734], [7.976023, 1.154821, 15.132889], [0.31, 0.17, 16.929811], [8.653644, 17.896769, 18.726734], [1.914692, 18.88159, 15.132889]]}, "relaxed": {"symbols": ["S", "Ga", "Ga", "S", "S", "Ga", "Ga", "S", "S", "Ga", "Ga", "S", "S", "Ga", "Ga", "S", "S", "Ga", "Ga", "S", "S", "Ga", "Ga", "S", "S", "Ga", "Ga", "S", "S", "Ga", "Ga", "S", "S", "Ga", "Ga", "S", "S", "Ga", "Ga", "S", "S", "Ga", "Ga", "S", "S", "Ga", "Ga", "S", "S", "Ga", "Ga", "S", "S", "Ga", "Ga", "S", "S", "Ga", "Ga", "S", "S", "Ga", "Ga", "S", "S", "Ga", "Ga", "S", "Hg", "I", "I", "Hg", "I", "I", "Hg", "I", "I", "Hg", "I", "I", "Hg", "I", "I", "Hg", "I", "I", "Hg", "I", "I", "Hg", "I", "I", "Hg", "I", "I", "Hg", "I", "I"], "cell": [[9.603316, 0.0, 0.0], [-0.332601, 19.69641, 0.0], [0.0, 0.0, 25.768708]], "positions": [[5.757141, 15.450362, 7.002325], [6.492245, 17.383137, 8.075843], [6.492724, 17.382669, 10.513915], [5.757523, 15.445021, 11.580784], [6.379663, 11.971098, 7.001655], [7.11678, 13.901992, 8.073826], [7.115261, 13.901146, 10.507923], [6.377763, 11.973554, 11.584443], [7.004547, 8.49474, 7.004621], [7.744331, 10.425375, 8.074767], [7.744662, 10.424697, 10.5131], [7.006865, 8.496468, 11.58284], [7.626983, 5.01833, 7.001598], [8.369165, 6.945668, 8.074936], [8.369158, 6.946819, 10.512478], [7.626329, 5.018249, 11.588658], [8.249855, 1.543944, 7.001947], [8.989355, 3.470714, 8.073781], [8.99064, 3.473619, 10.510546], [8.250935, 1.545274, 11.565386], [2.346889, 16.606343, 7.004091], [3.089682, 18.533842, 8.074638], [3.089725, 18.533458, 10.512647], [2.34688, 16.605469, 11.589335], [2.96967, 13.130665, 7.003242], [3.710867, 15.056708, 8.074018], [3.710065, 15.058724, 10.510608], [2.963445, 13.13179, 11.572996], [3.59269, 9.655697, 7.001101], [4.331442, 11.581375, 8.073687], [4.332038, 11.580936, 10.510053], [3.596579, 9.656427, 11.585704], [4.215594, 6.180701, 7.000314], [4.955106, 8.1093, 8.07455], [4.956371, 8.109253, 10.51086], [4.213679, 6.179984, 11.588379], [4.840773, 2.705699, 7.000628], [5.577828, 4.63815, 8.074756], [5.578614, 4.639532, 10.510454], [4.846212, 2.702137, 11.573568], [5.132993, 18.926044, 7.000139], [6.200829, 1.162512, 8.073758], [6.200623, 1.159861, 10.505981], [5.132212, 18.928611, 11.590469], [9.165133, 14.292745, 7.001496], [0.298711, 16.223007, 8.075163], [0.299375, 16.223927, 10.510805], [9.160758, 14.288732, 11.570796], [0.185545, 10.815992, 7.0], [0.920492, 12.748182, 8.074167], [0.91955, 12.746182, 10.506511], [0.187677, 10.816595, 11.589091], [0.810382, 7.340256, 7.002345], [1.544894, 9.273495, 8.075835], [1.545314, 9.272112, 10.51251], [0.809252, 7.340432, 11.585942], [1.433433, 3.86325, 7.003721], [2.169025, 5.794544, 8.075715], [2.169171, 5.795403, 10.51187], [1.437293, 3.860937, 11.584677], [2.05584, 0.386341, 7.005057], [2.79572, 2.315945, 8.074102], [2.795147, 2.316192, 10.508661], [2.053655, 0.391414, 11.574817], [8.539996, 17.766944, 7.000992], [0.007879, -0.003597, 8.073456], [0.008764, -0.005278, 10.507313], [8.540614, 17.766947, 11.593212], [3.851352, 17.896473, 16.968092], [2.926354, 15.927037, 18.768708], [5.790314, 16.914748, 15.163132], [7.725199, 15.926725, 16.969586], [6.800943, 13.957502, 18.768047], [0.065429, 14.945838, 15.170667], [1.997801, 13.958185, 16.97111], [1.071532, 11.987028, 18.766988], [3.943172, 12.970701, 15.16552], [5.870655, 11.988879, 16.966419], [4.945766, 10.017592, 18.766977], [7.811737, 11.001691, 15.157565], [0.142215, 10.018369, 16.964842], [8.819996, 8.048424, 18.767419], [2.078502, 9.033906, 15.159937], [4.018398, 8.047735, 16.96646], [3.090739, 6.080098, 18.767672], [5.955354, 7.062244, 15.159779], [7.8935, 6.078035, 16.966629], [6.965778, 4.110016, 18.7675], [0.224487, 5.095547, 15.157809], [2.164463, 4.109036, 16.969316], [1.236696, 2.139272, 18.768132], [4.093753, 3.128941, 15.167957], [6.037398, 2.139501, 16.969416], [5.110947, 0.170175, 18.768587], [7.972817, 1.151991, 15.174674], [0.309752, 0.169834, 16.969206], [8.65419, 17.896518, 18.768536], [1.91668, 18.876972, 15.16497]]}}, "notes_on_the_results": {"warnings": ["One barrier is too near zero for this method to settle the type of alignment."]}, "run_times": ["single point in r²SCAN+rVV10, in our DFT code, 3 runs (30 to 98 atoms): 26 to 60 s each on 16 vCPUs (AMD EPYC)."]}